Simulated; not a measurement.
{"formula": "InSnCl3", "space_group": "R3c", "property": "orbital make-up of the electronic states", "method": {"name": "r²SCAN+rVV10, with Löwdin's projections of the states", "program": "our DFT code", "known_error": "In our tests on 61 crystals, our DFT code and VASP agreed within 0.05 eV on a centre and 1 point on a share nine times in ten, but another choice of orbitals often changes a share by 10 to 60% of itself, and typically moves a centre by 0.1 eV, or by 0.3 for an early metal's d and 0.7 for a metal's p."}, "notes": ["Our DFT code projects the states on free atoms' orbitals, made orthogonal by Löwdin's method, and our own script averages over energy, so counts and shares are approximate.", "A shell's centre is the mean energy of the middle 80% of its filled states, over all its element's atoms, and its marks are the means around their 10% and 90% points. Its count includes its share of the bonds, so a formally empty shell has one too.", "Energies are from the valence-band top, and states are counted down to −17 eV. A shell may have gaps between its marks, so its centre is a mean and needn't be a level. Weight in a distant band can pull a mark far out, and the centre too.", "The shares of the highest filled and the lowest empty state are means over any states that are degenerate with them. Those within 0.3 eV can differ, since a flatter band nearby can outweigh that state.", "The rest of the states lies in shells that aren't named, such as most elements' outer s, or in no orbital, as between the atoms.", "These states are calculated without spin–orbit coupling, which would split In 5p and Sn 5p.", "The remaining notes are on the crystal's structure and ground state.", "The gap of a halide in r²SCAN+rVV10 is typically 25 to 35% too narrow, by our tests."], "caution": "The crystal's structure or ground state is in some doubt; see the notes after the results.", "structure": {"cell": {"a": 8.131, "c": 15.473}, "sites": [["In", "6a", 0, 0, 0], ["Sn", "6a", 0, 0, 0.2543], ["Cl", "18b", 0.0949, 0.4057, 0.3153]], "relaxed_in": "r²SCAN+rVV10", "starting_structure": "a calculated one from the Alexandria database"}, "values": {"filled_shells": {"In 5s": {"electrons_per_atom": 1.9, "centre_eV": -1.81, "lower_mark_eV": -4.3, "upper_mark_eV": -0.1}, "In 5p": {"electrons_per_atom": 0.8, "centre_eV": null, "lower_mark_eV": null, "upper_mark_eV": -1.1}, "Sn 5s": {"electrons_per_atom": 1.8, "centre_eV": -4.59, "lower_mark_eV": -8.1, "upper_mark_eV": -0.4}, "Sn 5p": {"electrons_per_atom": 1.4, "centre_eV": null, "lower_mark_eV": null, "upper_mark_eV": -1.0}, "Cl 3p": {"electrons_per_atom": 5.4, "centre_eV": -2.57, "lower_mark_eV": -4.5, "upper_mark_eV": -1.0}}, "shares_within_0.3_eV_of_the_valence_band_top_percent": {"In 5s": 42, "Cl 3p": 41, "Sn 5s": 11, "Sn 5p": 2, "In 5p": 2, "the rest": 1}, "shares_within_0.3_eV_of_the_conduction_band_bottom_percent": {"Sn 5p": 47, "In 5p": 27, "Cl 3p": 10, "In 5s": 2, "Sn 5s": 2, "the rest": 12}, "shares_of_the_highest_filled_state_percent": {"Cl 3p": 40, "In 5s": 38, "Sn 5s": 17, "Sn 5p": 3, "In 5p": 1, "the rest": 1}, "shares_of_the_lowest_empty_state_percent": {"Sn 5p": 41, "In 5p": 34, "Cl 3p": 8, "In 5s": 2, "Sn 5s": 2, "the rest": 13}}, "ground_state": {"method": "r²SCAN+rVV10", "program": "our DFT code", "energy_above_hull_meV_per_atom": 56, "magnetic_order": "none"}, "notes_on_the_results": {"notes": ["Part of In 5p lies far down, among the s bands, which pull its lower mark down to −15.0 eV, and can pull its centre too, which comes out at −4.83 eV, so neither is given as a value.", "Part of Sn 5p lies far down, among the s bands, which pull its lower mark down to −14.9 eV, and can pull its centre too, which comes out at −4.62 eV, so neither is given as a value.", "The remaining notes are on the crystal's structure and ground state.", "The crystal's relaxation moved far from the starting structure.", "Another structure of this formula, one from the Materials Project in space group Fmm2, lies 9 meV per atom below the crystal."]}, "run_times": {"this_property": ["Our DFT code, r²SCAN+rVV10 single point with density of states (10 atoms, 4×4×4 k-mesh, 9×9×9 k-mesh for the density of states): 32 s on 16 vCPUs (Intel Xeon)."]}}